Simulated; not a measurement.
{"formula": "LaNb(PO4)2(SO4)", "space_group": "Cc", "property": "lattice thermal conductivity", "of": {"temperature_K": 300}, "method": {"name": "the phonons' Boltzmann equation with three-phonon, four-phonon and isotope scattering, and wave-like tunnelling between branches, on forces from r²SCAN", "program": "The DFT code, phono3py 4.13 and FourPhonon 1.3, with our own scripts for the force constants", "known_error": "In our tests near 300 K, some in PBEsol, crystals that were too anharmonic for this method or had imaginary modes came out at 0.3 to 4 times the measured value."}, "notes": ["The crystal is taken as perfectly ordered, and any mixing of its elements on one kind of site, as in a solid solution, would usually lower the conductivity, and greatly if their masses differ widely.", "An element's sites are numbered in the order in which the structure lists them.", "Wavevectors q are in the reciprocal axes of the conventional cell.", "The remaining notes are on the crystal's structure and ground state.", "The gap in r²SCAN is typically 20 to 30% too narrow, by our tests."], "caution": "Some of these results are doubtful; see the notes after them.", "values": {"conductivity_W_per_m_K": null}, "structure": {"cell": {"a": 15.672, "b": 9.022, "c": 9.307, "beta": 124.98}, "sites": [["La", "4a", -0.006, 0.2481, -0.0089], ["Nb", "4a", 0.2193, 0.2609, 0.6654], ["P", "4a", 0.1425, 0.4775, 0.8586], ["P", "4a", 0.4691, 0.345, 0.855], ["S", "4a", 0.2398, 0.0687, 0.3648], ["O", "4a", 0.0633, 0.4369, 0.2004], ["O", "4a", 0.0672, 0.2406, 0.5092], ["O", "4a", 0.1005, 0.3615, 0.9171], ["O", "4a", 0.1699, 0.1606, 0.2137], ["O", "4a", 0.216, 0.4124, 0.5152], ["O", "4a", 0.2172, 0.3983, 0.8187], ["O", "4a", 0.217, 0.092, 0.8142], ["O", "4a", 0.2229, 0.0914, 0.506], ["O", "4a", 0.3478, 0.097, 0.431], ["O", "4a", 0.3704, 0.2532, 0.8091], ["O", "4a", 0.4635, 0.5039, 0.4166], ["O", "4a", 0.4717, 0.3477, 0.6971]], "relaxed_in": "r²SCAN", "starting_structure": "a calculated one from the Materials Project"}, "ground_state": {"method": "r²SCAN", "program": "dft", "energy_above_hull_meV_per_atom": 62, "magnetic_order": "none"}, "notes_on_the_results": {"notes": ["The conductivity isn't settled, since the calculation gives its phonons a mean width of 21.8% of their frequencies, counting none as over 100%, which is too wide for the method, whose limit is 8%. That width may be the method's error, since the crystal has stiff bonds, with phonons up to 1301 cm⁻¹, and where such bonds swing, as in a molecular ion, this method can overstate four-phonon scattering. Without four-phonon scattering, whose calculated rates are unsure once they are so high, the mean width would be 6.7%. The fitted force constants give no imaginary phonon.", "The solution itself came to 0.82 W/(m K), as a mean over directions. That and the figures below may be far off, and count as no values. In our tests, crystals that were too anharmonic mostly came out at 0.4 to 0.9 times their measured conductivities, but CuI at 4 times. The force constants were fitted to the forces in 142 randomly displaced supercells, with Born charges found by perturbation theory with r²SCAN.", "By direction, the solution came to 0.86 W/(m K) along a, 0.76 along b and 0.81 along c, and its principal values are 0.76, 0.81 and 0.90. The lowest lies along b.", "The heat capacity is 1.72 MJ/(m³ K). In displacements as large as classical thermal motion's, the cubic forces are 13% of the harmonic ones. The strongest bonds set that figure, which says little of a loosely held atom. Over all the modes, most of which carry little heat, the phonons' widths are on average 21.8% of their frequencies, and would be 6.7% without four-phonon scattering. Four-phonon collisions make 39% of the scattering of those that carry the heat.", "Half of the heat is carried by phonons below 247 cm⁻¹, and nine tenths below 618, in a spectrum that reaches 1301 and whose widest gap runs from 651 to 805. Half is carried by free paths of over 0.48 nm, in modes that hold 8.4% of the heat capacity. Half is carried by phonons that are faster than 1.2 km/s, and half by those that live longer than 0.45 ps. These medians follow whichever modes still carry the heat, so more scattering can raise them.", "By frequency, in steps of 100 cm⁻¹ from zero, the shares of the heat are 25, 14, 27, 10, 6, 7, 3, 0 and 3%, with 4% above 900. By branch, counted from the lowest at each wavevector, the first 6 carry 7, 6, 5, 2, 1 and 1%, and the other 96 together 79%.", "These are the 8 modes with the largest shares of the heat on this mesh of 150 wavevectors, each with its number of equivalent wavevectors, its frequency, speed and lifetime, and their joint share: branch 1 at q = (1/3, 0, −1/5), ×2, 23 cm⁻¹, 4.1 km/s, 1.0 ps, 2.6%; branch 3 at q = (0, 0, 1/5), ×2, 37 cm⁻¹, 3.5 km/s, 1.1 ps, 2.2%; branch 2 at q = (1/3, 0, 0), ×2, 19 cm⁻¹, 2.3 km/s, 1.6 ps, 1.3%; branch 1 at q = (0, 0, 1/5), ×2, 31 cm⁻¹, 3.0 km/s, 0.75 ps, 1.1%; branch 1 at q = (0, 1/5, 0), ×2, 16 cm⁻¹, 2.1 km/s, 1.3 ps, 0.9%; branch 1 at q = (1/3, 0, 0), ×2, 15 cm⁻¹, 2.1 km/s, 1.2 ps, 0.9%; branch 2 at q = (1/3, 1/5, −1/5), ×4, 30 cm⁻¹, 3.3 km/s, 0.30 ps, 0.9%; branch 2 at q = (0, 1/5, 0), ×2, 30 cm⁻¹, 3.5 km/s, 0.43 ps, 0.8%. The modes nearest Γ also stand for the longer waves that the mesh misses, so their shares, and those of the lowest frequencies, depend on the mesh. The four-phonon rates are sampled at random, so the lifetime and share of a mode that is scattered mostly that way can be far off.", "It would be 22% higher without four-phonon scattering, the same with one isotope of each element, and the same by relaxation times. Tunnelling between modes gives 85% of it, or 0.70 W/(m K), which is left out of the shares of the heat above. In grains of 100 nm, whose walls scatter every phonon, it is 0.82 W/(m K), or 100% as much. That includes 0.70 W/(m K) of tunnelling, which was calculated again with the walls' scattering added to the modes' widths. Of the heat in those grains, tunnelling aside, half is carried below 247 cm⁻¹ and nine tenths below 618, and the lowest three branches carry 17%. With tunnelling, the conductivity within such a grain is 0.86 W/(m K) along a, 0.76 along b and 0.81 along c. Tunnelling isn't calculated again for the mean values without four-phonon scattering and with one isotope of each element, but is held at 0.70 W/(m K).", "By the fitted force constants, the lowest optical mode at Γ is 37 cm⁻¹, with 72% of its kinetic energy on O (23% on O9 and 18% on O4) and 24% on La; and the lowest mode of the waves that double the cell, at the zone-boundary point q = (1, 0, 0), is 12 cm⁻¹, with 61% of its kinetic energy on O (18% on O9 and 12% on O3) and 27% on La. Under 40 cm⁻¹ the fit can be off by tens of cm⁻¹, and can hide a weak instability. A mode can be low because its atoms are heavy, so these shares needn't show which atom is held most loosely.", "At 300 K its phonons are strongly damped. Heat then also shifts their frequencies, which is left out, and can change the value by a third or more. The widths and the four-phonon share may be too high, and the conductivity too low, since the crystal has stiff bonds, with phonons up to 1301 cm⁻¹, and where such bonds swing, as in a molecular ion, this method can overstate four-phonon scattering.", "In its harmonic spectrum, by frozen waves, a mode at Γ or on the zone's boundary is too soft, beside the calculation's noise, to be sure of its frequency or that it's real.", "The remaining notes are on the crystal's structure and ground state.", "The crystal's relaxation moved far from the starting structure."]}, "run_times": {"this_property": ["Drawing of randomly displaced supercells: 9 s on 4 vCPUs (AMD EPYC).", "r²SCAN single point, 146 runs: from 8 s (102 atoms, 2 k-points) to 1.7 min (136 atoms, 2×2×2 k-mesh) on 16 vCPUs, summing to 78 min.", "r²SCAN DFPT permittivity and Born charges with their ground state (34 atoms, 3×3×3 k-mesh, further k-points of its own for the field's response): 88 s on 16 vCPUs (Intel Xeon).", "phono3py and FourPhonon, phonon Boltzmann transport with three-phonon scattering and randomly sampled four-phonon processes, after a fit of force constants to given forces (34 atoms, 150 three-phonon q-points): 35 min on 32 vCPUs (AMD EPYC).", "Together these used 40 vCPU-hours."]}}